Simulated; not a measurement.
{"formula": "Ti2CS", "space_group": "P6_3/mmc", "property": "the elastic constants, and the bulk, shear and Young's moduli", "method": {"name": "small strains, starting from the crystal as relaxed in vdW-DF-cx", "program": "VASP 6.6.1", "run_in": "vdW-DF-cx", "as_run": ["VASP strained the relaxed crystal, in vdW-DF-cx."], "in_general": "The cell is strained slightly along each independent direction, its atoms are relaxed, and the elastic constants are read from the stresses, in the ground state's own method and magnetic order. The moduli are Hill's means for a dense polycrystal at 0 K. They say how a perfect crystal gives at first, and nothing of when it yields or breaks. Our DFT code, VASP or ABINIT gives the forces and stresses, and our own scripts fit the constants to them. Outside our DFT code they also relax the atoms, and they correct VASP's stress for its cutoff."}, "notes": ["VASP strained the relaxed crystal, in vdW-DF-cx."], "values": {"bulk_modulus_in_GPa": 193, "shear_modulus_in_GPa": 143, "Young's_modulus_in_GPa": 344}, "structure": {"cell": {"a": 3.175, "c": 11.179}, "sites": [["Ti", "4f", "1/3", "2/3", 0.5996], ["C", "2a", 0, 0, 0], ["S", "2c", "1/3", "2/3", 0.25]], "relaxed_in": "vdW-DF-cx", "starting_structure": "a measured one from the Crystallography Open Database"}, "notes_on_the_results": {"notes": ["Elastic constants in GPa (atoms relaxed under strains of about 2%, x along a and y in the plane of a and b): C₁₁ = 351, C₁₂ = 104, C₁₃ = 114, C₃₃ = 375, C₄₄ = 177.", "A polycrystal, by Hill's mean: bulk modulus 193 GPa, shear modulus 143 GPa, Young's modulus 344 GPa, Poisson's ratio 0.20."]}, "run_times": {"this_calculation": ["The learned potential PET-OMat, finite-difference Hessian to precondition DFT's relaxation, 4 runs (8 atoms): 8 to 9 s each on 4 vCPUs (Intel Xeon), summing to 34 s.", "VASP, vdW-DF-cx relaxation in a fixed cell for the elastic constants, 4 runs (8 atoms, 2,646 k-points): from 7.6 min to 30 min (both of those: 3 steps) on 16 vCPUs (AMD EPYC), summing to 62 min.", "Together these used 16 vCPU-hours."]}}